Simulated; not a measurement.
{"formula": "CeRhPO", "space_group": "P4/nmm", "property": "relaxed structure and formation energy", "method": {"name": "r²SCAN", "program": "dft", "known_error": "On compounds other than oxides and halides in our tests, it missed measured formation enthalpies by 0.06 eV per atom and volumes by 1.6% on average. Its competing phases and elements may have used any of our builds. Put on one zero, their energies agreed within 0.13 meV per atom in nine of ten, but about one magnetic run in fifty ended in another state."}, "notes": ["A learned potential took the relaxation's first steps, and DFT finished it. No distortion of lower symmetry was looked for, except any that an order of spins or orbitals brings, so the crystal may be unstable against one.", "The hull is built from a list of measured and predicted phases of these elements, in the same method. Most of those were relaxed by a learned potential and then loosely by DFT, which in a few left the potential's cell as it was.", "In our tests the cohesive energies of 22 transition metals missed by 0.4 eV per atom on average, and a compound carries its elements' errors in proportion.", "The states at the Fermi level are averaged over about 0.1 eV.", "The formation energy is relative to fcc Ce, fcc Rh, black P (measured enthalpies usually start from red P or else from white P, which lies higher) and O₂ molecules.", "Our list of phases has no other structure of this formula, so none was compared.", "r²SCAN leaves the 4f electron of trivalent Ce at the Fermi level, which can make an insulator a metal. A partly filled 4f shell has several states in r²SCAN, and a calculation can end in one that is up to 0.1 eV per atom above the lowest.", "The moment on Ce is the spin alone, without the orbital moment, which opposes the spin and is usually larger."], "caution": "Some of these results are doubtful; see the notes after them.", "structure": {"origin_choice": 2, "cell": {"a": 3.928, "c": 8.331}, "sites": [["Ce", "2c", 0.25, 0.25, 0.3501], ["Rh", "2a", 0.75, 0.25, 0], ["P", "2c", 0.25, 0.25, 0.845], ["O", "2b", 0.75, 0.25, 0.5]], "relaxed_in": "r²SCAN", "before_relaxation": {"source": "a calculated one, made by putting other elements into a structure from the Materials Project or the Crystallography Open Database and relaxing it with the learned potential PET-OMat", "space_group": "P4/nmm", "origin_choice": 2, "cell": {"a": 3.933, "c": 8.258}, "sites": [["Ce", "2c", 0.25, 0.25, 0.3476], ["Rh", "2a", 0.75, 0.25, 0], ["P", "2c", 0.25, 0.25, 0.8408], ["O", "2b", 0.75, 0.25, 0.5]]}}, "values": {"formation_energy_eV_per_atom": -2.24, "energy_above_hull_meV_per_atom": 0, "cohesive_energy_eV_per_atom": 6.15, "band_gap_eV": 0.0, "states_at_fermi_level_per_eV_per_atom": 0.82, "unenhanced_sommerfeld_coefficient_mJ_per_K2_per_mol_of_atoms": 1.94, "density_g_per_cm3": 7.49, "volume_Å3_per_atom": 16.07, "magnetic_order": "antiferromagnetic", "kind_of_order_is_decided_in_this_method": true, "net_moment_μB_per_formula_unit": 0.0, "dimensions_of_bonding": 3, "is_polar": false, "nearest_neighbours_Å": {"Ce–O": 2.33, "Rh–P": 2.35}, "neighbours": {"Ce": "4 O at 2.33 Å, 4 P at 3.22 Å and 4 Rh at 3.52 Å", "Rh": "4 P at 2.35 Å, 4 Rh at 2.78 Å and 4 Ce at 3.52 Å [RhP₄ tetrahedron]", "P": "4 Rh at 2.35 Å and 4 Ce at 3.22 Å", "O": "4 Ce at 2.33 Å"}, "shortest_distances_of_other_pairs_Å": {"Ce–Ce": 3.74}, "lowest_mixture_of_other_formulas": [{"formula": "CeRh2P2", "space_group": "P4/nmm", "share_of_atoms": 0.521, "formation_energy_eV_per_atom": -1.232, "structure_is_from": "the Materials Project"}, {"formula": "Ce7O12", "space_group": "R-3", "share_of_atoms": 0.396, "formation_energy_eV_per_atom": -3.749, "structure_is_from": "the Materials Project"}, {"formula": "RhP2", "space_group": "P2_1/c", "share_of_atoms": 0.042, "formation_energy_eV_per_atom": -0.741, "structure_is_from": "the Materials Project"}, {"formula": "Rh2P", "space_group": "Fm-3m", "share_of_atoms": 0.042, "formation_energy_eV_per_atom": -0.844, "structure_is_from": "the Materials Project"}], "energy_above_that_mixture_meV_per_atom": -48}, "notes_on_the_results": {"notes": ["Through its 4 P and 4 O, Ce shares faces with 4 Ce, edges with 4 Ce and 4 Rh, and corners with 4 Ce and 8 Rh. Through its 4 P, Rh shares edges with 4 Ce and 4 Rh, and corners with 8 Ce and 4 Rh (Rh–P–Rh 113°).", "The relaxed crystal is itself among the listed phases, one from Alexandria.", "Only some starts reach its moments, and DFT often gives such a metal moments that the real one lacks, so this one's may not be real."]}, "run_times": {"relaxation_and_ground_state": ["r²SCAN single point, 12 runs (8 atoms): from 9 s (384 k-points, light settings) to 24 s (64 k-points, spin-polarised) on 4 vCPUs (Intel Xeon), summing to 3.2 min.", "r²SCAN single point, 6 runs (spin-polarised): from 11 s (16 atoms, 196 k-points, light settings) to 62 s (32 atoms, 128 k-points, light settings) on 16 vCPUs (Intel Xeon), summing to 2.8 min.", "r²SCAN relaxation, 2 runs (8 atoms, 294 k-points): 22 s (6 steps) and 29 s (4 steps) on 4 vCPUs (Intel Xeon).", "r²SCAN relaxation (16 atoms, 196 k-points, spin-polarised, 5 steps): 30 s on 16 vCPUs (Intel Xeon).", "r²SCAN relaxation (16 atoms, 150 k-points, spin-polarised, 7 steps): 6.8 min on 16 vCPUs (Intel Xeon).", "r²SCAN single point (16 atoms, 392 k-points, spin-polarised): 3.5 min on 16 vCPUs (Intel Xeon).", "r²SCAN single point with band energies (16 atoms, 392 k-points, bands at 111 k-points, spin-polarised): 56 s on 16 vCPUs (Intel Xeon).", "Together these used 4.2 vCPU-hours."]}}